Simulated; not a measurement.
{"molecule": "SiCl3(NSi2H6)", "what": "The cross section and rate for the ionisation of trichloro(disilylamino)silane by electrons, with its polarisability, in the gas", "formula": "H6Cl3NSi3", "ligands": {"NSi2H6": "disilylamido"}, "about": "Each species is calculated as one molecule in vacuum, in its lowest form found. Molecules are chosen to fill series, and some have never been made.", "series": ["The ions of MCl3(NSi2H6), in the gas", "The ions of SiCl3X, in the gas"], "method": {"structure": "The lowest form found of the neutral, a singlet, from starts that the learned potential OrbMol-v2 proposed. It was relaxed in ωB97X-D3(BJ), in PySCF.", "cross_section": "The binary-encounter-Bethe (BEB) model of Kim and Rudd (Phys. Rev. A 50, 3954), a formula with no fitted constant, on the binding and kinetic energies of Hartree–Fock orbitals from PySCF 2.15.1. Those are in def2-TZVP. The level with the largest share (97%) of the orbital that ωB97X-D3(BJ)'s ion lacks is moved to ωB97M-V's vertical ionisation energy, as is any that lies above that, and the others keep Hartree–Fock's energies, which are often too deep. The rates depend strongly on those levels, so they're rougher than the peak. It's the total over all the ions that a collision gives, but leaves out excitation followed by autoionisation. Orbitals of like energies are listed together. Atoms beyond Ne have that basis uncontracted, and SBKJC core potentials, after Huo and Kim (Chem. Phys. Lett. 319, 576). Ionisation from those cores is left out.", "on_G₀W₀'s_levels": "The same sum, on ωB97X-D3(BJ)'s orbitals in that basis, with their binding energies from PySCF's G₀W₀ (density-fitted, by analytic continuation), and with no level moved. Each estimates a band of the photoelectron spectrum, without spin–orbit coupling, though beyond about 20 eV a real band often breaks up into satellites. Levels that DFT puts deeper than 40 eV only keep DFT's energies, and are marked so. A level's make-up is Löwdin's, in the free atoms' orbitals.", "dipole_and_polarisability": "ωB97M-V without its VV10 term, in PySCF, with all electrons in x2c-TZVPPall and diffuse functions. The polarisability is the electronic part alone, from the dipole in small static fields."}, "checks_against_measurements": ["On 13 measured peak cross sections of main-group molecules (etchants, CO2 and halides of Si, Ga, Ge and Sn), BEB on Hartree–Fock's levels is off by a mean of 1.54 Å² (20.6%), and it misses the limits that were set beforehand (20% in values, 50% in their differences, and 85% of those with the right sign). Its mean signed error is -9.8%, and its largest is 3.71 Å². Its differences between related molecules are 38% off, and 10 of the 11 that are clearly not zero have the right sign. On those 13, BEB on G₀W₀'s levels is off by 22.7%, and misses the limits too. On 7 more (alcohols, oxides of nitrogen and C2H2), which are too few to judge, the two are off by 12.5% and 20.6%, or 16.1% and 19.5% with a rough value for SiMe4.", "The rates, and the cross sections away from the peak, aren't checked.", "On 240 measured photoelectron bands up to 20 eV, of 50 small closed-shell molecules with no metal (matched in order), G₀W₀ is off by a mean of 0.24 eV (1.6%) and at most 1.0 eV, which passes the limit of 3% that was set beforehand. On 58 measured first bands of closed shells, many with heavy atoms, G₀W₀ is off by a mean of 0.15 eV (1.3%) and at most 0.5 eV, which passes the limit of 3% that was set beforehand. Radicals' aren't checked.", "On 16 measured polarisabilities (of hydrides, halides, three metallocenes and OsO4), ωB97M-V is off by a mean of 0.31 Å³ (3.6%), which passes the limit of 6% that was set beforehand, as do its trends. It had no case like this one, so this counts as unchecked."], "vertical_ionisation_energy_eV": {"ωB97M-V": 10.22, "PBE0-D3(BJ)": 9.9, "r²SCAN-D4": 9.69, "B2GP-PLYP-D3(BJ)": 10.24, "CCSD(T)": 10.35}, "Hartree–Fock_orbitals_[binding_eV,kinetic_eV,electrons]": [[11.5, 32.6, 2, "moved to the ionisation energy"], [12.6, 25.0, 2], [12.8, 22.8, 4], [13.4, 16.8, 2], [13.5, 22.8, 6], [13.9, 20.4, 4], [14.7, 21.0, 2], [14.8, 27.1, 2], [16.2, 22.3, 6], [18.4, 17.9, 2], [20.5, 18.1, 2], [20.7, 16.1, 2], [30.1, 14.8, 4], [30.7, 27.4, 2], [32.2, 30.8, 2], [423.4, 601.8, 2]], "BEB_cross_section_Å²": {"12 eV": 0.225, "15 eV": 1.86, "20 eV": 6.83, "30 eV": 14.0, "50 eV": 19.5, "70 eV": 20.5, "100 eV": 19.7, "200 eV": 15.2, "500 eV": 8.68, "1000 eV": 5.2}, "its_peak": {"eV": 70, "Å²": 20.5}, "BEB_rate_coefficient_for_Maxwellian_electrons_m³_per_s": {"kT = 2 eV": {"value": 2.7e-16, "with_the_methods'_highest_and_lowest_ionisation_energies": [2.6e-16, 3.1e-16]}, "kT = 3 eV": {"value": 2.9e-15, "with_the_methods'_highest_and_lowest_ionisation_energies": [2.9e-15, 3.1e-15]}, "kT = 5 eV": {"value": 2.3e-14, "with_the_methods'_highest_and_lowest_ionisation_energies": [2.3e-14, 2.4e-14]}, "kT = 10 eV": {"value": 1.3e-13, "with_the_methods'_highest_and_lowest_ionisation_energies": [1.3e-13, 1.4e-13]}}, "on_G₀W₀'s_levels": {"G₀W₀_levels_[binding_eV,kinetic_eV,electrons,make-up]": [[10.6, 33.9, 2, "54% N 2p, 27% H 1s"], [11.9, 25.3, 2, "99% Cl 3p"], [12.1, 23.0, 4, "74% Cl 3p"], [12.7, 23.5, 6, "52% Cl 3p, 21% H 1s"], [12.8, 17.2, 2, "47% H 1s, 27% Si 3p"], [13.1, 20.2, 4, "64% Cl 3p"], [13.8, 20.5, 2, "28% Si 3p, 26% Cl 3p"], [13.8, 27.5, 2, "34% Cl 3p, 31% N 2p"], [15.1, 22.0, 6, "45% Cl 3p, 21% Si 3p"], [17.1, 18.8, 2, "34% Cl 3p, 23% Si 3s"], [18.8, 17.8, 2, "32% Si 3s, 29% N 2p"], [18.9, 15.6, 2, "38% Si 3s, 28% N 2p"], [25.5, 15.0, 4, "84% Cl 3s"], [26.0, 33.5, 2, "36% Cl 3s, 36% N 2s"], [27.2, 24.4, 2, "39% Cl 3s, 25% N 2s"], [392.2, 601.3, 2, "100% N 1s", "DFT's"]], "BEB_cross_section_Å²": {"12 eV": 0.165, "15 eV": 2.69, "20 eV": 8.46, "30 eV": 16.3, "50 eV": 22.1, "70 eV": 22.9, "100 eV": 21.8, "200 eV": 16.6, "500 eV": 9.42, "1000 eV": 5.62}, "its_peak": {"eV": 68, "Å²": 22.9}, "BEB_rate_coefficient_for_Maxwellian_electrons_m³_per_s": {"kT = 2 eV": 3.5e-16, "kT = 3 eV": 3.7e-15, "kT = 5 eV": 2.8e-14, "kT = 10 eV": 1.6e-13}, "agreement": "Its first level, at 10.63 eV, is 4% above ωB97M-V's vertical ionisation energy. Its peak is 12% above that on Hartree–Fock's levels, and its rate at kT = 3 eV is 28% above theirs."}, "in_ωB97M-V": {"dipole_moment_D": 1.41, "mean_polarisability_Å³": 17.9}, "atoms_in_ωB97X-D3(BJ)_Å": "Si 0.000 0.000 0.000; Cl -1.589 -0.382 -1.207; Cl 1.668 0.138 -1.150; Cl -0.275 1.811 0.876; Si 1.403 -1.200 2.331; N 0.125 -1.236 1.140; Si -0.983 -2.584 1.200; H 2.209 0.020 2.091; H 2.256 -2.407 2.198; H 0.824 -1.166 3.697; H -2.371 -2.133 1.455; H -0.516 -3.417 2.339; H -0.936 -3.381 -0.047", "run_times": ["ωB97X-D3(BJ) relaxations of a neutral species, with its vibrations, and its single points in four functionals and with spin–orbit coupling, and its ions at that structure, its Hartree–Fock orbitals and its dipole in small fields, in PySCF (13 atoms): 841 s on 8 vCPUs (AMD EPYC).", "ωB97X-D3(BJ) single points of a neutral and its cation, with the neutral's Hartree–Fock orbitals and G0W0 levels, in PySCF (13 atoms): 143 s on 8 vCPUs (AMD EPYC)."]}